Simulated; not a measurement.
{"material": "A free film of polar orthorhombic (Pca2₁) HfO2 with (011) faces, 8 layers of cations thick, at its crystal's own lattice, with 2 × (O replaced by 2 F) on each face of the cell", "series": ["A free film of polar orthorhombic (Pca2₁) HfO2 with (011) faces, 8 layers of cations thick, at its crystal's own lattice, with both faces ended alike. What changes is the ending.", "A free film of HfO2 with faces that come from the fluorite cube's {110}, 8 layers of cations thick, at its crystal's own lattice, with 2 × (O replaced by 2 F) on each face of the cell. What changes is the phase and its face.", "A free film of polar orthorhombic (Pca2₁) HfO2 with (011) faces, 8 layers of cations thick, at its crystal's own lattice, with n × (O replaced by 2 F) on each face of the cell. What changes is the number n.", "A free film of a compound in the phase polar orthorhombic (Pca2₁) with (011) faces, 8 layers of cations thick, at its crystal's own lattice, with 2 × (O replaced by 2 F) on each face of the cell. What changes is the compound."], "method": "Plane-wave PAW DFT in VASP 6.6.1, with static nuclei and a 600 eV cutoff, on a neutral periodic film of Hf16O28F8 with 14 Å of vacuum and a dipole correction. It was cut from the crystal's r²SCAN+rVV10 structure (indexed on a cell of 5.225, 5.015 and 5.038 Å at 90.0°, 90.0° and 90.0°), with a face of 5.225 × 7.108 Å at 90.0°. Energies are on a 2×1 k-mesh that is shifted off Γ. Levels are on a 2×2 one with Γ, which can miss a band's edge, and so are HSE06's energies, as differences from r²SCAN+rVV10's. One-shot HSE06 is HSE06's energy and levels on r²SCAN+rVV10's orbitals, without self-consistency. There is no vibrational energy, substrate or electrode. The learned potential PET-MAD, with an electrostatic term of ours, relaxed 1389 arrangements of a face on 2 cuts of the crystal, with the inside held, and then 44 whole films. It also relaxed 1 start made from the forms that like films take at another thickness or strain, in a smaller cell or in a like compound. With steps from PET-MAD, r²SCAN+rVV10 relaxed 3 structures, and this is the lowest that keeps the phase. The others ended +0.24 and +0.25 eV from it. No larger cell was searched, and no other phase unless this film or a like one fell into it. Every atom was free, with no symmetry. The other functionals' values are single points on that structure and on its crystal's. By our own marks, a film keeps its phase if at most a twentieth of its middle layers' bonds break, as few are new, and as vectors they lie within 0.35 Å of the crystal's on average. A bond that moves by over 1.2 Å counts as broken.", "known_errors": ["We have no measured energy for this sort of ending.", "The crystals' ionisation energies in HSE06, one-shot or self-consistent, against 9 from photoemission on oxides and GaN: 7% off on average (our mark is 10%), and 3 are too large in size; the changes between them are 71% off (mark 50%), and 24 of 27 go the right way. This missed our marks.", "A search with twice the effort, from another seed, found a lower form, by over 0.02 J/m², in 3 of 34 films with an ending or moved ions that keep their phase. The largest gain was 0.09 J/m², or 8% of their mean surface energy.", "The records give the forms so found, but a film with no such start may have missed as much.", "In PBEsol, Quantum ESPRESSO's energies for each area differ from VASP's by 1.1% on average, in 82 of our bare films.", "On average over the 348 of our bare HfO2 films that had both, one-shot HSE06 differs from self-consistent HSE06 by 0.3% in the energy for each area, +0.05 eV (+0.6%) in the ionisation energy and +0.13 eV (+2.5%) in the gap.", "Another code, our DFT code, with its own PAW files, puts the polar, antipolar and tetragonal crystals' r²SCAN+rVV10 energies over the monoclinic's within 2.1 meV per cation of VASP's, and within 3.5%."], "doubts": ["Some of these results are doubtful; see the notes after them."], "thickness_at_the_crystal's_density_nm": 1.42, "r²SCAN+rVV10_phase": "Of the 81 bonds that its middle has as cut, it has broken 0, and it has made 1 new. As vectors they lie 0.15 Å from the crystal's. The coordination there is 6.5. So it keeps its phase.", "energies": {"about": "The film's energy over that of its crystal and the gases, for the area of its two faces, so it's their mean. The cell takes up 8 HF and gives off 4 H2O, as free molecules at 0 K.", "excess_energy_J_per_m2": {"r²SCAN+rVV10": -0.053, "r²SCAN": -0.271, "PBEsol": -0.181, "LDA": -0.156, "one-shot HSE06": -0.271}, "the_compound's_usual_phase": "monoclinic (P2₁/c)", "the_film's_energy_over_that_phase's_crystal_and_the_gases_meV_per_cation": {"r²SCAN+rVV10": 29.5, "r²SCAN": -17.0, "PBEsol": 7.6, "LDA": 3.2, "one-shot HSE06": -6.6}, "its_own_crystal's_part_of_that_meV_per_cation": {"r²SCAN+rVV10": 44.8, "r²SCAN": 61.7, "PBEsol": 60.0, "LDA": 48.6, "one-shot HSE06": 71.9}, "coverage": "5.39 × (O replaced by 2 F) per nm²", "energy_of_the_change_from_the_bare_film_eV": {"for": "each (O replaced by 2 F)", "r²SCAN+rVV10": -2.56, "r²SCAN": -2.503, "PBEsol": -2.242, "LDA": -2.476, "one-shot HSE06": -2.32, "methods_agree_on_the_sign": "yes"}}, "r²SCAN+rVV10_stress": {"about": "The film's stress beyond its crystal's, as the mean of its two faces. It's positive where a face would shrink, and x is along the cell's first axis.", "excess_stress_N_per_m": {"xx": -1.61, "yy": -1.79, "xy": -0.09}}, "r²SCAN+rVV10_polarisation": {"the_crystal's_bound_charge_by_formal_charges": "0.91 e on each face of the cell (39 μC/cm²), positive on the bottom", "cations'_mean_shift_against_the_anions_along_x_y_and_the_normal_A": {"in_the_crystal": [0.0, 0.204, -0.203], "in_the_film's_middle": [0.001, 0.195, -0.067]}, "about_that_shift": "The film's is the crystal's, plus the mean change in each middle cation's offset from the centre of the 8 anions that are its nearest in the unstrained crystal.", "that_shift_in_the_middle_along_the_crystal's_as_percent_of_it": 64}, "levels_eV": {"the_top's_vacuum_over_the_bottom's": {"r²SCAN+rVV10": 1.94, "r²SCAN": 1.94, "PBEsol": 1.74, "LDA": 1.73}, "about_the_edges": "Against the vacuum beside each face. The film's own edges are its last filled and first empty levels, wherever in the film they lie. The crystal's edges are those of the bulk, placed by the mean potential at the middle layers' cations, so they leave out surface states and confinement.", "the_film's_own_edges": {"r²SCAN+rVV10": {"top": {"ionisation_energy": 9.98, "electron_affinity": 6.45}, "bottom": {"ionisation_energy": 8.04, "electron_affinity": 4.5}, "gap": 3.53}, "one-shot HSE06": {"top": {"ionisation_energy": 10.76, "electron_affinity": 5.93}, "bottom": {"ionisation_energy": 8.82, "electron_affinity": 3.98}, "gap": 4.83}}, "the_crystal's_edges": {"r²SCAN+rVV10": {"top": {"ionisation_energy": 10.74, "electron_affinity": 5.74}, "bottom": {"ionisation_energy": 8.8, "electron_affinity": 3.79}, "gap": 5.01}, "one-shot HSE06": {"top": {"ionisation_energy": 11.5, "electron_affinity": 5.23}, "bottom": {"ionisation_energy": 9.56, "electron_affinity": 3.28}, "gap": 6.27}}, "change_in_the_crystal's_ionisation_energy_from_the_bare_film_as_the_faces'_mean": {"r²SCAN+rVV10": 3.42, "one-shot HSE06": 3.42, "methods_agree_on_the_sign": "yes"}, "a_triplet's_energy_over_this_state_in_r²SCAN+rVV10": "about 5.0. "}, "r²SCAN+rVV10_structure": {"about": "Coordinations are Hoppe's effective ones, with their weighted bond lengths. An anion's charge is Bader's, with its hydrogens'. A face's anions are those down to 1.2 Å under its outer layer of cations.", "space_group_within_0.05_A": "P1", "its_cut_leaves_two_like_faces": false, "the_crystal": {"coordination": 6.8, "bond_A": 2.131, "bader_charge_e": 2.66, "anions": ["4 O on 3 cations at 2.10 Å, -1.32 e", "4 O on 4 cations at 2.17 Å, -1.34 e"]}, "layers_of_cations_from_the_top": {"coordination": [5.7, 6.6, 6.6, 6.5, 6.5, 6.5, 6.9, 5.6], "bond_A": [2.046, 2.113, 2.121, 2.116, 2.118, 2.12, 2.117, 2.049], "bader_charge_e": [2.7, 2.68, 2.66, 2.66, 2.66, 2.66, 2.68, 2.68]}, "spacings_between_them_A": [1.766, 1.776, 1.789, 1.793, 1.788, 1.825, 1.666], "their_changes_from_the_crystal's_percent": [-0.6, 0.0, 0.7, 0.9, 0.6, 2.7, -6.2], "each_face's_anions_and_any_foreign_ones_inside": {"top": ["2 F on 1 cation at 1.88 Å, -0.65 e", "2 F on 2 cations at 2.12 Å, -0.76 e", "2 O on 3 cations at 2.06 Å, -1.27 e"], "bottom": ["2 F on 1 cation at 1.89 Å, -0.66 e", "1 F on 2 cations at 2.14 Å, -0.78 e", "1 F on 3 cations at 2.23 Å, -0.77 e", "2 O on 3 cations at 2.08 Å, -1.29 e"]}, "cell_A": [[5.225, 0.0, 0.0], [0.0, 7.108, 0.0], [0.0, 0.0, 30.1]], "fractional_positions": {"F": "0.6004 0.6993 0.7669; 0.5434 0.2182 0.7663; 0.3641 0.9643 0.7124; 0.8613 0.9072 0.7060; 0.6932 0.6392 0.3009; 0.7572 0.2397 0.2844; 0.9953 0.4928 0.2336; 0.9325 0.9431 0.2331", "O": "0.2690 0.4980 0.7069; 0.7472 0.4534 0.6969; 0.1449 0.2151 0.6616; 0.6424 0.1450 0.6477; 0.2267 0.7502 0.6473; 0.7327 0.7182 0.6410; 0.3586 0.4677 0.6023; 0.8650 0.4021 0.5899; 0.2716 0.0032 0.5878; 0.7759 0.9626 0.5802; 0.1479 0.7201 0.5426; 0.6412 0.6534 0.5302; 0.2322 0.2543 0.5280; 0.7308 0.2154 0.5219; 0.3634 0.9698 0.4841; 0.8692 0.9049 0.4697; 0.2805 0.5054 0.4683; 0.7772 0.4672 0.4630; 0.1419 0.2226 0.4261; 0.6316 0.1514 0.4101; 0.2313 0.7545 0.4091; 0.7312 0.7181 0.4023; 0.3356 0.4797 0.3571; 0.8612 0.3915 0.3552; 0.2640 0.0131 0.3538; 0.7627 0.9730 0.3395; 0.1962 0.7440 0.3003; 0.2588 0.2406 0.2909", "Hf": "0.5358 0.7032 0.7056; 0.4690 0.2517 0.7055; 0.0268 0.4918 0.6514; 0.9728 0.9764 0.6424; 0.4711 0.7429 0.5901; 0.5347 0.2286 0.5857; 0.0347 0.9962 0.5290; 0.9722 0.4788 0.5279; 0.4745 0.2455 0.4702; 0.5371 0.7302 0.4676; 0.0295 0.4975 0.4122; 0.9673 0.9863 0.4067; 0.4678 0.7601 0.3524; 0.5309 0.2352 0.3453; 0.0416 0.4813 0.2957; 0.0370 0.0058 0.2913"}}, "notes_on_the_results": {"doubts": ["By formal charges, the crystal's polarisation and any moved ions leave over 11 μC/cm² on each face. So its energy and stress include those of the field and the changed polarisation throughout it, and aren't its faces' own.", "The bare film that its change counts from is only metastable, 0.36 J/m² over one that has left the phase, in r²SCAN+rVV10."]}, "run_times": ["a crystal's r²SCAN+rVV10 relaxation in VASP, with steps from PET-MAD, 6 runs (12 atoms): 264 to 519 s each on 8 vCPUs (AMD EPYC).", "a search of the faces with the learned potential PET-MAD, 6 runs (48 to 52 atoms): 228 to 447 s each on 16 vCPUs (AMD EPYC, Intel Xeon).", "a film's r²SCAN+rVV10 relaxation in VASP, with steps from PET-MAD, 10 runs (48 to 52 atoms): 520 to 2,194 s each on 16 vCPUs (AMD EPYC, Intel Xeon).", "relaxations with the learned potential PET-MAD, 4 runs (48 to 52 atoms): 25 to 75 s each on 8 vCPUs (AMD EPYC, Intel Xeon).", "a film's single points in VASP, in r²SCAN+rVV10, r²SCAN, PBEsol and the LDA, with Bader's charges by critic2, 2 runs (48 to 52 atoms): 568 to 600 s each on 16 vCPUs (Intel Xeon).", "a film's r²SCAN+rVV10 single point in VASP, as a triplet (52 atoms): 1,159 s on 16 vCPUs (AMD EPYC).", "a film's one-shot HSE06 single point in VASP, after one in r²SCAN+rVV10, 2 runs (48 to 52 atoms): 608 to 808 s each on 16 vCPUs (AMD EPYC, Intel Xeon).", "a crystal's single points in VASP, in r²SCAN+rVV10, r²SCAN, PBEsol and the LDA, with Bader's charges by critic2, 2 runs (12 atoms): 138 to 257 s each on 8 vCPUs (AMD EPYC, Intel Xeon).", "a crystal's one-shot HSE06 single point in VASP, after one in r²SCAN+rVV10, 3 runs (12 atoms): 124 to 135 s each on 8 vCPUs (AMD EPYC, Intel Xeon).", "a crystal's r²SCAN+rVV10 relaxation in VASP, with steps from PET-MAD, 3 runs (12 to 24 atoms): 415 to 482 s each on 16 vCPUs (AMD EPYC).", "a crystal's single points in VASP, in r²SCAN+rVV10, r²SCAN, PBEsol and the LDA, with Bader's charges by critic2 (12 atoms): 176 s on 16 vCPUs (AMD EPYC).", "a film's HSE06 single point in VASP, after one in r²SCAN+rVV10 (48 atoms): 4,595 s on 32 vCPUs (AMD EPYC).", "a crystal's HSE06 single point in VASP, after one in r²SCAN+rVV10 (12 atoms): 711 s on 32 vCPUs (AMD EPYC).", "a molecule's r²SCAN+rVV10 relaxation in VASP, and its single points in the other functionals, 2 runs (2 to 3 atoms): 457 to 496 s each on 16 vCPUs (AMD EPYC)."]}